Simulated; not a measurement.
{"formula": "Mo5Cr3", "space_group": "Cmmm", "property": "optical response and colour of a metal", "method": {"name": "r²SCAN", "program": "dft", "known_error": "In our tests on 21 metals, its reflectance near 633 nm missed the measured one by 4 percentage points in the median, but by 19 to 28 in copper, TiN and AuAl₂, and in an earlier test by 38 in VN."}, "notes": ["The spectrum is that of independent particles, without local fields or spin–orbit coupling. The free electrons' damping isn't calculated, but taken as 0.1 eV. The transitions between bands are smeared by 0.1 eV, and their lifetimes, which would smooth peaks and dips, are left out.", "A reflectance is a flat surface's at normal incidence, and the colour is that of its mirror reflection in daylight. They and ε are means over polarisations. The film is free-standing and has that mean ε, and the sunlight is AM1.5G. The sphere is far smaller than the wavelength, and a value for a range is a mean over photon energy. The dip is the lowest clear local minimum from 390 to 750 nm, and its place is only rough.", "These are the figures of the magnetic order that is given, and can change much with that order. The plasma energy and colour can be far off if the moments are false.", "The lowest plasmon is taken as the first energy at which ε₁ rises through zero with an ε₂ under 2, or under 5 if that zero is sharp. The strongest peak of energy loss can lie far higher. Over 8 eV ε₁ often grazes zero, so the plasmon can be many eV wide, and another zero could have counted. Its energy hasn't been tested against measurement.", "The remaining notes are on the crystal's structure and ground state.", "r²SCAN puts the magnetic metals Cr, Fe and Co too low in energy beside many of their compounds, so one that has been made can seem unstable, most of all where that element is among its competing phases.", "r²SCAN can give a metal moments that are too large, or that the real one lacks, and can choose the wrong order."], "structure": {"cell": {"a": 6.113, "b": 8.643, "c": 4.314}, "sites": [["Mo", "2a", 0, 0, 0], ["Mo", "4e", 0.25, 0.25, 0], ["Mo", "4h", 0.2545, 0, 0.5], ["Cr", "2b", 0.5, 0, 0], ["Cr", "4j", 0, 0.253, 0.5]], "relaxed_in": "r²SCAN", "starting_structure": "a calculated one from the Alexandria database"}, "values": {"unscreened_plasma_energy_of_free_electrons_eV": 6.12, "least_unscreened_plasma_energy_over_polarisations_eV": 5.88, "polarisation_of_plasmon_and_onset": "none, as they are those of the mean ε", "lowest_plasmon_eV": 11.0, "interband_onset_eV": null, "reflectance_percent": {"450 nm": 59, "550 nm": 59, "633 nm": 60, "650 nm": 61}, "permittivity_at_633_nm": {"ε1": 3.0, "ε2": 34}, "dip_in_reflectance": {"wavelength_nm": 440, "reflectance_percent": 59}, "interband_ε2": {"0.5 eV": 43, "0.75 eV": 37, "1 eV": 32, "1.25 eV": 43, "1.5 eV": 49, "2 eV": 33, "3 eV": 29, "5 eV": 15}, "colour_CIELAB": {"L*": 82, "a*": 0, "b*": 1, "C*": 1}, "sunlight_absorbed_by_an_opaque_piece_percent": 36, "daylight_through_a_10_nm_film_percent": 13, "width_of_hyperbolic_range_eV": 0.0, "absorption_of_a_small_sphere_in_water_um2_per_um3": {"400 to 700 nm": 8.1, "700 to 1350 nm": 3.2}, "mean_interband_ε2_from_800_to_2500_nm": 41}, "ground_state": {"method": "r²SCAN", "program": "dft", "energy_above_hull_meV_per_atom": 157, "magnetic_order": "ferrimagnetic"}, "notes_on_the_results": {"notes": ["The free electrons' plasma energy is 6.12 eV (6.2 along a, 6.3 along b and 5.9 along c). The mean ε₁ first rises through zero at 1.00 eV, but with an ε₂ of 35 that is too damped to count as a plasmon. The lowest zero that is sharp, or has little loss, is the plasmon at 11.00 eV.", "Up to 8 eV, the mean ε₂ of the transitions between bands has a local peak of 56 at 1.4 eV. It is already over 1 at 0.3 eV, the lowest energy that is looked at, so no onset is given. A clear window, in which it stays under 1 just above the plasmon, is looked for only where the plasmon lies under 5 eV.", "The absorption of a small sphere of it in water has no strong, clear peak between 0.5 and 5 eV, but rises to 25 μm² per μm³ by 5 eV. The sphere's plasmon needs ε₁ near −3.5 and a small ε₂.", "From 3.18 eV to 3.25 eV, ε₁ is negative for one polarisation and positive for another, and that is the widest of several such stretches. But to count as hyperbolic it has to be larger in size than ε₂ in both, and no such range is 0.05 eV wide. Within that stretch it comes nearest at 3.22 eV, where ε is −0.54 + 30i along a, −0.21 + 29i along b and 0.48 + 29i along c."]}, "run_times": {"this_property": ["r²SCAN single point with independent-particle optics (8 atoms, 768 k-points, 384-point k-mesh for the optics, 138 bands, k·p interpolation between the k-points, spin-polarised): 87 s on 16 vCPUs (AMD EPYC)."]}}